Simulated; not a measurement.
{"formula": "CsNd2Ag3Te5", "space_group": "Cmcm", "property": "refractive index and optical absorption", "method": {"name": "r²SCAN+rVV10 by independent particles, moved to HSE06's gap, without excitons, local fields, phonons or spin–orbit coupling", "program": "our DFT code", "known_error": "We have no test with 4f electrons held in the core, and in our tests on 54 other crystals with direct gaps over 1.2 eV, it missed the refractive index measured below the gap by 3% on average."}, "notes": ["If p, d or f levels of Te form a band edge, spin–orbit coupling mixes them, which can brighten a weak or forbidden transition, though not one that parity forbids. The 4f electrons of Nd are held in the core, so every transition from or to them is missing, and the real crystal can absorb light below these onsets.", "The onsets share the error of HSE06's gap. In our tests on 80 compounds of Cu or Ag, HSE06 missed the measured gap by 0.35 eV on average, and was usually too narrow.", "The remaining notes are on the crystal's structure and ground state.", "Nd is calculated as trivalent, with its 4f electrons held in the core, so their moment and levels are left out. Its PAW file is pslibrary's, regenerated with an added f projector that was set by agreement with VASP.", "r²SCAN+rVV10 puts Cu's and Ag's filled d levels too high, so such a compound's gap is typically 0.6 to 1.1 eV too narrow, and can close.", "With spin–orbit coupling a gap in r²SCAN+rVV10 is usually too narrow, so it needn't be nearer the real one than the gap without.", "The ground state's values with spin–orbit coupling are our DFT code's without it, plus the changes that VASP finds in r²SCAN, since our DFT code can't add it with our PAW files that hold 4f electrons in the core."], "caution": "Some of these results are doubtful; see the notes after them.", "structure": {"cell": {"a": 4.612, "b": 16.144, "c": 18.847}, "sites": [["Cs", "4c", 0, 0.0583, 0.25], ["Ag", "4c", 0, 0.34, 0.25], ["Ag", "8f", 0, 0.4146, 0.5277], ["Nd", "8f", 0, 0.1909, 0.5935], ["Te", "4c", 0, 0.7443, 0.25], ["Te", "8f", 0, 0.1714, 0.0731], ["Te", "8f", 0, 0.4411, 0.1209]], "relaxed_in": "r²SCAN+rVV10", "starting_structure": "a measured one from the Crystallography Open Database"}, "values": {"refractive_index_at_long_wavelengths": 2.92, "electronic_permittivity": 8.54, "refractive_index_at_589_nm": 3.71, "refractive_index_at_589_nm_by_polarisation": {"along a": 3.73, "along b": 3.6, "along c": 3.82}, "birefringence_at_long_wavelengths": 0.18, "birefringence_at_589_nm": 0.215, "abbe_number": null, "onset_of_direct_absorption_at_1_per_μm_eV": 2.04, "onset_above_band_gap_eV": 0.5, "onset_of_direct_absorption_at_10_per_μm_eV": 2.4, "direct_absorption_at_589_nm_per_μm": 3.3, "efficiency_of_an_ideal_solar_cell_0.5_μm_thick_by_direct_absorption_percent": 16.6}, "ground_state": {"method": "r²SCAN+rVV10", "program": "our DFT code", "energy_above_hull_meV_per_atom": 0, "magnetic_order_without_4f_moments": "none"}, "notes_on_the_results": {"notes": ["Every transition is moved up by 0.38 eV, which makes the least direct gap 1.73 eV, as in HSE06. The band gap in HSE06 is 1.54 eV, and without phonons nothing is absorbed between the two.", "The transition across r²SCAN+rVV10's least direct gap, at Γ, is forbidden or nearly so: its Kane energy 2|p|²/m is under 0.01 eV. The first transition at that point whose mean Kane energy is 1 eV or more lies 0.34 eV higher.", "Direct absorption that is under 1 per μm, but can still matter in a thick piece, begins at the least direct gap of 1.73 eV.", "The polarisations' onsets lie close together: their spread, from where one reaches 1 per μm to where all do, is 0.02 eV.", "Up to 9 eV, the mean ε₂, smoothed by 0.1 eV, has a peak of 12 at 3.2 eV.", "Light of 589 nm lies above the direct gap, so the index there is the real part of a complex one, which we haven't tested and which can change fast with the wavelength. The mean index rises by 0.6239 from 656 to 486 nm, for an Abbe number of 4.4, which doesn't count, since the crystal absorbs at or near those wavelengths.", "Sunlight (AM1.5G) offers 27.6 mA/cm² above the band gap of 1.54 eV, of which a film 500 nm thick on a mirror, with no reflection at its front, absorbs 14.7 by direct transitions. With only the radiative loss of a perfect absorber with that gap, a film's efficiency would be 16.6%.", "Spin–orbit coupling, which is left out, narrows the least direct gap by an estimated 0.19 eV, and may move the onsets by as much. The absorption at 589 nm could then be much stronger.", "The remaining notes are on the crystal's structure and ground state.", "The ground state's band edges weren't searched for again with spin–orbit coupling, so its gap with that may be too wide."]}, "run_times": {"this_property": ["Our DFT code, HSE06 single point with band energies (22 atoms, 20 k-points, bands at 4 k-points): 6.3 min on 32 vCPUs (AMD EPYC).", "Our DFT code, r²SCAN+rVV10 single point with independent-particle optics (22 atoms, 24 k-points, 309 bands, k·p interpolation between the k-points): 6.1 min on 4 vCPUs (AMD EPYC).", "Our DFT code, r²SCAN+rVV10 single point with independent-particle optics (22 atoms, 24 k-points, 1 k-point for the optics, 56 empty bands): 99 s on 4 vCPUs (AMD EPYC).", "Together these used 3.9 vCPU-hours."]}}